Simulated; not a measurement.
{"subject": "Segregation of N to the coincidence interface of Cu(111) with two sheets of graphene", "series": ["Guests at the coincidence interface of Cu(111) with two sheets of graphene, in which the guest changes", "N at the interfaces of Cu (fcc), in which the other material or the faces that meet changes"], "method": "Plane-wave PAW r²SCAN+rVV10, at a cutoff of 510 eV, with no spin–orbit coupling, zero-point energy or entropy. The periodic cell has 136 sites and one guest for every 0.66 nm² of the interface, 8.7 Å from its images. Its size is fixed, and its second interface, whose atoms are held, is 15.5 Å away across the Cu. The learned potential PET-MAD proposed forms at the interface from 64 starts. r²SCAN+rVV10 relaxed 13 of those forms, mostly the likeliest to be lowest. The perfect crystal, in a cell of 108 sites, was searched likewise. The starts had the guest both on sites and in holes, and an atom that it replaces goes to the perfect crystal. A guest beside a vacancy wasn't tried, and a large one may lie lower there. Nor was it tried on the sites of the C or inside that, where it may lie lower. Relaxations ran to 0.015 eV/Å, looser than the program's default, on 6 k-points with a Gaussian smearing of 0.25 eV. Each energy is a single point on 36 k-points, at a smearing of 0.15 eV, with a search for lower electronic states, extrapolated to no smearing. In those the program solves a few k-points and interpolates to the rest, which isn't its default, and the search's trials take a coarser mesh. The other cells' meshes are about as dense. The other methods are such single points on r²SCAN+rVV10's lowest structures, scaled to their own volume of Cu: rev-vdW-DF2 (480 eV, lengths × 1.0138) and RPBE+D4 (480 eV, lengths × 0.998). Neighbours are an element's atoms up to 1.25 times as far as its nearest. A segregation energy is a form's energy less that of the guest's lowest form in the perfect crystal, so a negative one means that the interface binds it. Whether the guest would dissolve or precipitate isn't tested.", "known_errors": "In our tests on 6 cases at interfaces, twice the area moved the lowest segregation energy by 0.04 eV on average (8% of the mean size, and at most 0.11 eV), and the change in the work of separation by 0.07 eV on average (8% of the mean size, and at most 0.18 eV). Harder searches on other potentials found a form over 0.05 eV lower, in the bulk or at the interface, in none of 20 random cases, and on the faces in 4 of 20. None of those tests had a compound wire or SiO2. ", "lab_check": "Too few measurements could be compared to pass or fail our segregation energies at interfaces. Against the only one, a loosely measured enthalpy at Al's interface with Al₂O₃, r²SCAN bound the guest too weakly, by 57% of the measured size.", "clean_interface": {"method": "r²SCAN+rVV10", "surface_cells_of_wire_and_partner": [12, 13], "angle_between_their_shortest_lattice_vectors_deg": 16.1, "wire_strain_percent": 0, "partner_principal_strains_percent": [-1.5, -1.5], "wire_thickness_A": 15.5, "partner_thickness_A": 6.6, "wire_atoms_in_a_full_layer": 12, "wire_atoms_added_at_the_interface": 0, "wires_outer_layers": [{"atoms": 12, "spacing_from_the_partners_first_layer_A": 3.26}], "pairs_across_the_interface": {"Cu-C": {"shortest_A": 3.28}}, "work_of_separation_J_m2": 0.49, "work_of_parting_one_layer_within_the_wire_J_m2": 3.25, "found_by": "learned potentials' searches over translations and the number of the wire's atoms, with the lowest forms relaxed in r²SCAN+rVV10. The orientation and termination were chosen, and the interface was kept sharp."}, "in_the_perfect_crystal": [{"form": "interstitial", "r²SCAN+rVV10": {"nearest_site_of_the_clean_cell_A": 1.78, "guest_to_neighbours_A": {"Cu": [1.91, 1.91, 1.91, 1.91, 1.91, 1.91]}, "guest_Voronoi_volume_A3": 6.9, "largest_move_of_the_host_A": 0.13, "guest_Bader_charge_e": -1.25, "guest_Hirshfeld_moment_muB": 0.0}, "rev-vdW-DF2": {"guest_Hirshfeld_moment_muB": 0.0}, "RPBE+D4": {"guest_Hirshfeld_moment_muB": 0.0}}, {"form": "off its site, with one Cu site left empty 1.6 Å away", "r²SCAN+rVV10": {"site_without_the_guest": {"neighbours": "12 Cu at a mean 2.52 Å", "Voronoi_volume_A3": 11.3}, "guest_off_that_site_A": 1.58, "guest_to_neighbours_A": {"Cu": [1.88, 1.88, 1.88, 1.88, 2.0]}, "guest_Voronoi_volume_A3": 9.6, "largest_move_of_the_host_A": 0.1, "guest_Bader_charge_e": -1.16, "guest_Hirshfeld_moment_muB": 0.0, "above_the_lowest_eV": 0.87}}], "at_the_interface": [{"form": "interstitial, 0.8 Å from the plane", "such_places_per_nm2": 1.52, "r²SCAN+rVV10": {"nearest_site_of_the_clean_cell_A": 1.68, "guest_to_neighbours_A": {"Cu": [1.8, 1.81, 1.81]}, "guest_Voronoi_volume_A3": 11.4, "largest_move_of_the_host_A": 0.14, "guest_Bader_charge_e": -1.0, "guest_Hirshfeld_moment_muB": 0.0, "segregation_energy_eV": -0.54}, "rev-vdW-DF2": {"guest_Hirshfeld_moment_muB": 0.0}, "RPBE+D4": {"guest_Hirshfeld_moment_muB": 0.0}}, {"form": "interstitial, 0.8 Å from the plane", "such_places_per_nm2": 4.56, "r²SCAN+rVV10": {"nearest_site_of_the_clean_cell_A": 1.66, "guest_to_neighbours_A": {"Cu": [1.8, 1.8, 1.81]}, "guest_Voronoi_volume_A3": 11.5, "largest_move_of_the_host_A": 0.17, "guest_Bader_charge_e": -1.0, "guest_Hirshfeld_moment_muB": 0.0, "segregation_energy_eV": -0.52}}, {"form": "interstitial, 0.8 Å from the plane", "such_places_per_nm2": 1.52, "r²SCAN+rVV10": {"nearest_site_of_the_clean_cell_A": 1.67, "guest_to_neighbours_A": {"Cu": [1.8, 1.81, 1.81]}, "guest_Voronoi_volume_A3": 11.6, "largest_move_of_the_host_A": 0.18, "guest_Bader_charge_e": -1.0, "guest_Hirshfeld_moment_muB": 0.0, "segregation_energy_eV": -0.51}}, {"form": "interstitial, 0.8 Å from the plane", "such_places_per_nm2": 4.56, "r²SCAN+rVV10": {"nearest_site_of_the_clean_cell_A": 1.67, "guest_to_neighbours_A": {"Cu": [1.8, 1.81, 1.81]}, "guest_Voronoi_volume_A3": 11.5, "largest_move_of_the_host_A": 0.18, "guest_Bader_charge_e": -1.0, "guest_Hirshfeld_moment_muB": 0.0, "segregation_energy_eV": -0.51}}, {"form": "interstitial, 0.8 Å from the plane", "such_places_per_nm2": 4.56, "r²SCAN+rVV10": {"nearest_site_of_the_clean_cell_A": 1.67, "guest_to_neighbours_A": {"Cu": [1.8, 1.81, 1.81]}, "guest_Voronoi_volume_A3": 11.5, "largest_move_of_the_host_A": 0.18, "guest_Bader_charge_e": -1.0, "guest_Hirshfeld_moment_muB": 0.0, "segregation_energy_eV": -0.5}}, {"form": "interstitial, 0.8 Å from the plane", "such_places_per_nm2": 1.52, "r²SCAN+rVV10": {"nearest_site_of_the_clean_cell_A": 1.66, "guest_to_neighbours_A": {"Cu": [1.8, 1.81, 1.81]}, "guest_Voronoi_volume_A3": 11.4, "largest_move_of_the_host_A": 0.18, "guest_Bader_charge_e": -1.0, "guest_Hirshfeld_moment_muB": 0.0, "segregation_energy_eV": -0.47}}], "lowest_form": {"segregation_energy_eV": {"r²SCAN+rVV10": -0.54, "rev-vdW-DF2": -0.48, "RPBE+D4": -0.62}, "agreement": "The methods agree on the sign. In r²SCAN+rVV10, rev-vdW-DF2 and RPBE+D4 the interface binds the guest. They span 0.14 eV, or 23% of the largest."}, "cohesion": {"method": "The cell is parted between its two materials by 13 Å of vacuum, with a dipole correction, and relaxed. The change in the work of separation is the guest's energy on the faces less that in its lowest form at the interface (Rice and Wang's measure), so a positive one strengthens it and a negative one embrittles it. This is ideal brittle parting, with no plasticity, and it matters only as far as the guest gathers there. r²SCAN+rVV10 relaxed 3 of the potential's forms on the faces. The two materials stay joined at the cell's second interface.", "lab_check": "This sort missed its lab check, of the sign of a guest's effect on adhesion. With the guest in the lowest form that counted on either face, r²SCAN (in some cases r²SCAN+rVV10) had the right sign in 12 of 13 cases where it lowers a measured adhesion, and in 6 of 11 where it raises one (3 of 11 before we found values on oxides' faces unsound, and stopped counting them). With the guest kept on the wire's face those were 9 of 13 and 9 of 11. Most of the measurements are loose, and a bare face can be far more reactive than a real one.", "with_the_guest_on_the_face_of_the_wire": {"form": "added, 1.1 Å beyond the outermost plane of the face of Cu", "r²SCAN+rVV10": {"guest_to_neighbours_A": {"Cu": [1.82, 1.82, 1.82]}, "largest_move_of_the_host_A": 0.14, "guest_Bader_charge_e": -0.97, "guest_Hirshfeld_moment_muB": 0.0, "change_in_work_function_eV": 0.27, "segregation_energy_eV": -0.68}, "rev-vdW-DF2": {"guest_Hirshfeld_moment_muB": 0.0}, "RPBE+D4": {"guest_Hirshfeld_moment_muB": 0.0}, "change_in_work_of_separation_eV_per_guest": {"r²SCAN+rVV10": -0.15, "rev-vdW-DF2": -0.09, "RPBE+D4": -0.22}, "at_this_coverage": {"r²SCAN+rVV10": {"J_m2": -0.04, "percent_of_the_clean_work": -7.4}}, "agreement": "The methods agree on the sign. In r²SCAN+rVV10, rev-vdW-DF2 and RPBE+D4 it lowers the work of separation of the interface. They span 0.13 eV, or 59% of the largest."}, "with_the_guest_on_the_face_of_the_other_material": {"form": "added, 1.7 Å beyond the outermost plane of the face of C", "r²SCAN+rVV10": {"guest_to_neighbours_A": {"C": [1.46, 1.46]}, "largest_move_of_the_host_A": 0.51, "guest_Bader_charge_e": -0.57, "guest_Hirshfeld_moment_muB": 0.7, "change_in_work_function_eV": 0.77, "segregation_energy_eV": 2.63}, "rev-vdW-DF2": {"guest_Hirshfeld_moment_muB": 0.54}, "RPBE+D4": {"guest_Hirshfeld_moment_muB": 0.55}, "change_in_work_of_separation_eV_per_guest": {"r²SCAN+rVV10": 3.16, "rev-vdW-DF2": 3.04, "RPBE+D4": 2.95}, "at_this_coverage": {"r²SCAN+rVV10": {"J_m2": 0.77, "percent_of_the_clean_work": 156.9}}, "agreement": "The methods agree on the sign. In r²SCAN+rVV10, rev-vdW-DF2 and RPBE+D4 it raises the work of this parting, which isn't the easiest. They span 0.21 eV, or 7% of the largest."}}, "structure": {"about": "The lowest form at the interface, relaxed in r²SCAN+rVV10, in Å, from the guest outwards. The interface is normal to z.", "cell": [[7.552, 4.36, 0.0], [-7.552, 4.36, 0.0], [0.0, 0.0, 22.1]], "atoms": "N 0.00 0.00 0.00; Cu 1.37 0.79 -0.88; Cu -1.38 0.78 -0.87; Cu -0.01 -1.59 -0.87; C -0.05 0.01 2.54; C 0.92 -1.00 2.51; C 0.33 1.35 2.51; C -1.41 -0.33 2.51; Cu -0.01 2.91 -0.90; Cu 2.52 -1.46 -0.90; Cu -2.53 -1.47 -0.90; Cu -0.01 1.44 -2.93; Cu 1.24 -0.73 -2.93; Cu -1.26 -0.73 -2.93; C 2.27 -0.67 2.45; C 1.69 1.68 2.46; C 0.53 -2.34 2.46; C -0.63 2.35 2.45; C -1.80 -1.67 2.45; C -2.38 0.67 2.45; C 2.66 0.68 2.43; C -0.83 -2.68 2.43; C -1.99 2.02 2.43; Cu 3.81 0.74 -0.90; Cu -3.82 0.74 -0.90; Cu 2.53 1.46 -2.93; Cu -2.54 1.45 -2.93; Cu -0.01 -2.93 -2.93; C 3.24 -1.67 2.41; C 1.50 -3.35 2.41; C 2.08 3.02 2.41; C -0.25 3.69 2.41; C -3.15 -2.01 2.41; C -3.73 0.34 2.41; C 4.01 1.01 2.39; Cu 1.25 3.61 -2.93; Cu 3.76 -0.72 -2.93; Cu -1.27 3.61 -2.93; Cu 2.49 -2.91 -2.93; Cu -3.77 -0.72 -2.93; Cu -2.51 -2.91 -2.93; C -4.12 -1.00 2.40; Cu -0.01 -0.01 -4.99; Cu 4.99 -1.44 -0.90; Cu -5.01 -1.43 -0.90; C 4.59 -1.34 2.39; C -4.70 1.35 2.40; C 4.98 0.01 2.38; Cu 1.25 2.17 -4.97; Cu 2.50 -0.01 -4.97; Cu -1.27 2.17 -4.97; Cu 1.24 -2.19 -4.97; Cu -2.52 -0.01 -4.97; Cu -1.26 -2.19 -4.97; C -0.01 -0.01 5.71; C 1.35 0.32 5.71; C -0.98 1.00 5.71; C -0.40 -1.35 5.71; C 1.73 1.67 5.70; C -0.59 2.34 5.70; C 2.31 -0.68 5.70; C -2.33 0.66 5.70; C 0.57 -2.36 5.70; C -1.75 -1.69 5.70; C 0.76 2.67 5.70; C 1.93 -2.02 5.70; C -2.72 -0.68 5.70; Cu 6.28 0.68 -0.90; Cu -6.30 0.68 -0.90; Cu -0.01 4.35 -4.97; Cu 3.77 2.17 -4.97; Cu 3.76 -2.19 -4.97; C 6.34 0.34 2.39; C 3.09 2.00 5.70; C 3.67 -0.35 5.70; C -3.30 1.67 5.70; C -1.56 3.34 5.70; C 0.18 -3.70 5.70; C -2.14 -3.03 5.70; C -6.44 -0.33 2.40; Cu 5.02 -0.01 -4.96; C 4.06 1.00 5.70; C -4.08 -1.02 5.69; Cu -5.04 -0.01 -4.96; Cu 1.25 0.72 -7.03; Cu -1.27 0.72 -7.03; Cu -0.01 -1.46 -7.03; C -4.66 1.33 5.69; C 4.64 -1.35 5.70; Cu -0.01 2.90 -7.02; Cu 2.51 -1.46 -7.02; Cu -2.52 -1.46 -7.02; C -5.04 -0.01 5.69; Cu 2.51 2.90 -7.02; Cu 3.77 0.72 -7.02; Cu -2.52 2.90 -7.02; Cu -3.78 0.72 -7.02; C 6.38 0.33 5.70; C -6.40 -0.35 5.69; Cu 1.25 0.72 8.96; Cu -1.27 0.72 8.96; Cu -0.01 -1.46 8.96; Cu -0.01 1.45 -9.07; Cu 1.25 -0.73 -9.07; Cu -1.27 -0.74 -9.07; Cu -0.01 2.89 8.96; Cu 2.50 -1.46 8.96; Cu -2.53 -1.46 8.96; Cu 6.29 0.72 -7.02; Cu -6.30 0.72 -7.02; Cu 2.51 1.45 -9.07; Cu -2.53 1.45 -9.07; Cu -0.01 -2.92 -9.07; Cu 3.77 0.72 8.96; Cu 2.51 2.90 8.97; Cu -2.53 2.90 8.96; Cu -3.79 0.72 8.97; Cu 1.25 3.63 -9.06; Cu -1.26 3.63 -9.06; Cu 3.77 -0.74 -9.07; Cu -3.78 -0.74 -9.06; Cu 5.03 1.45 -9.07; Cu -5.04 1.45 -9.06; Cu 6.28 0.71 8.96; Cu -6.31 0.71 8.97; Cu -0.01 -0.01 10.99; Cu 2.51 -0.01 10.99; Cu 1.25 2.17 10.99; Cu -1.27 2.17 10.99; Cu 1.25 -2.19 10.99; Cu -2.53 -0.01 10.99; Cu -1.27 -2.19 10.99; Cu -0.01 4.35 10.99; Cu 3.77 2.17 10.99; Cu -3.79 2.17 10.99; Cu 5.02 -0.01 10.99; Cu -5.05 -0.01 10.99"}, "run_times": ["r²SCAN+rVV10 stresses of the perfect crystal, for its lattice, in the DFT code (1 atoms): 5 s on 16 vCPUs (AMD EPYC).", "relaxations with the learned potential PET-MAD, which propose the guest's sites, 4 runs (108 to 136 atoms): 176 to 361 s each on 16 vCPUs (AMD EPYC).", "r²SCAN+rVV10 relaxation, 27 runs (108 to 137 atoms): 99 to 5,209 s each on 8 vCPUs (AMD EPYC, Intel Xeon).", "r²SCAN+rVV10 single point, with a search for lower electronic states, in the DFT code, 10 runs (108 to 137 atoms): 582 to 2,316 s each on 16 vCPUs (AMD EPYC, Intel Xeon).", "rev-vdW-DF2 stresses of the perfect crystal, for its lattice, in the DFT code (1 atoms): 6 s on 16 vCPUs (AMD EPYC).", "rev-vdW-DF2 single point, with a search for lower electronic states, in the DFT code, 3 runs (108 to 136 atoms): 297 to 690 s each on 16 vCPUs (AMD EPYC, Intel Xeon).", "RPBE+D4 stresses of the perfect crystal, for its lattice, in the DFT code (1 atoms): 6 s on 16 vCPUs (AMD EPYC).", "RPBE+D4 single point, with a search for lower electronic states, in the DFT code, 3 runs (108 to 136 atoms): 388 to 930 s each on 16 vCPUs (Intel Xeon).", "rev-vdW-DF2 single point, with a search for lower electronic states, in the DFT code, 4 runs (136 to 137 atoms): 23 to 35 s each on one H100.", "RPBE+D4 single point, with a search for lower electronic states, in the DFT code, 4 runs (136 to 137 atoms): 28 to 33 s each on one H100.", "r²SCAN+rVV10 single point, with a search for lower electronic states, in the DFT code (136 atoms): 47 s on one H200.", "r²SCAN+rVV10 single point, with a search for lower electronic states, in the DFT code, 4 runs (137 atoms): 44 to 90 s each on one H100.", "r²SCAN+rVV10 relaxation (137 atoms): 50 s on one H100."]}